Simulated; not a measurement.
{"material": "W(110) on N-ended TaN(11−21) (ε-TaN structure)", "family": "metal films on conducting carbides and nitrides", "design": {"metal": "W(110)", "substrate": "epsilon-TaN(11-21):N"}, "interface": "W(110) on N-ended TaN(11−21) (ε-TaN structure)", "metal_structure": "bcc", "model": "A clean film on a clean face, at 0 K. It is strained to a common cell with at least six of its atoms to a layer, and never to a smaller one or a multiple of that, even where the two lattices match, so it usually meets the face at many different sites. The work of adhesion is the work to part them, or twice the metal's surface energy if that is less. The contact angle follows from it by the Young–Dupré equation.", "method": "r²SCAN+rVV10 with PAW at 450 eV, in the DFT code. The learned potential PET-MAD searched for the face's reconstruction and the film's placing, and DFT relaxed the lowest that it found, with the ceramic's lower half held and the film's outer layers rigid. There is no dipole correction. Each material's crystal and surface energy, and an insulator's band edges, were calculated once beforehand, and aren't among this design's timed runs.", "check_against_measurements": {"summary": "The work of adhesion was compared with published wetting, mostly read at second hand (Samsonov 1980, Xiao 1996, Nicholas 1998, Frage 2002, and others). Nearly all is of liquid drops, whose works were divided by 0.78, the median ratio of the liquids' measured tensions to the calculated surface energies. Only six pairs on these crystals were scored, too few for a verdict. Changes between Ag, Cu, Co and Ni on TiN were 0.89 J/m² off, against 1.68 for predicting none. The one change of substrate was 2.7 J/m² off, against a single doubtful angle for Co on ZrN, so the least change is supported only for a change of metal. On TiN and TiC, Ag, Cu, Co and Sn came out 0.5 to 1.2 J/m² too high. Pairs that reacted in the laboratory or were disputed were left out, though some are allowed here, such as Co on TiC. The angle was not scored, and the height is unchecked. Those six are all on the rock salt structure. Two that were found later, Cu on Mo₂C and Ag on Ti₂SnC, were missed by 0.1 and 0.2 J/m². The second was calculated to wet fully, so its value is just twice silver's surface energy. The other structures are unchecked, as are films of Sb, Bi and compounds.", "properties": {"work of adhesion": {"bar": "missed, with an error in a change of 1.30 J/m² where at most 0.45 was allowed, on 4 independent changes where 8 were needed", "least_change_taken_as_resolved": "1.5 J/m²"}}}, "warnings": ["This face's ending names its highest atoms, or an ionic crystal's highest cation, which needn't make up its whole outer plane."], "caution": "Some of these results are doubtful; see the notes after them.", "work_of_adhesion_J_per_m2": 3.87, "work_to_part_J_per_m2": 3.87, "work_to_part_before_sides_relax_J_per_m2": 4.7, "work_to_part_by_PET_MAD_J_per_m2": 3.38, "given_back_as_sides_relax_J_per_m2": {"film": 0.3, "ceramic": 0.54}, "contact_angle_degrees": 91, "metal_surface_energy_J_per_m2": 3.91, "ceramic_surface_energy_mean_of_both_faces_J_per_m2": 3.29, "first_layer_above_highest_ceramic_atom_angstrom": 1.18, "first_layer_to_nearest_ceramic_atom": {"W–Ta": {"least_angstrom": 2.62, "mean_angstrom": 2.9, "film_atoms": 10, "film_atoms_near_the_least": 6, "near_means_within_angstrom": 0.35}, "W–N": {"least_angstrom": 1.99, "mean_angstrom": 2.49, "film_atoms": 10, "film_atoms_near_the_least": 6, "near_means_within_angstrom": 0.35}}, "in_the_top_angstrom_of_a_cell_of_the_bare_face": "2 N and 1 Ta", "area_angstrom2": 70.0, "film_principal_strains": [0.0541, -0.0602], "angle_as_laid_between_film_shortest_in_plane_bond_and_face_shortest_repeat_degrees": 24.8, "k_mesh": [4, 2, 1], "crystals": ["TaN is indexed in P-62m, with a = 5.189 Å, c = 2.904 Å, as DFT relaxed it. It started from the Crystallography Open Database's entry 2106407, which PET-MAD relaxed first."], "structure_relaxed_by_PET_MAD": {"cell_angstrom": [[5.946, 0.0, 0.0], [1.691, 11.772, 0.0], [0.0, 0.0, 28.1]], "elements": ["Ta", "Ta", "N", "N", "N", "N", "N", "N", "Ta", "Ta", "Ta", "Ta", "Ta", "Ta", "N", "N", "N", "N", "N", "N", "Ta", "Ta", "Ta", "Ta", "Ta", "Ta", "N", "N", "N", "N", "N", "N", "Ta", "Ta", "Ta", "Ta", "Ta", "Ta", "N", "N", "N", "N", "N", "N", "Ta", "Ta", "Ta", "Ta", "Ta", "Ta", "N", "N", "N", "N", "N", "N", "Ta", "Ta", "Ta", "Ta", "W", "W", "W", "W", "W", "W", "W", "W", "W", "W", "W", "W", "W", "W", "W", "W", "W", "W", "W", "W", "W", "W", "W", "W", "W", "W", "W", "W", "W", "W", "W", "W", "W", "W", "W", "W", "W", "W", "W", "W"], "positions_angstrom": [[5.836, 7.326, 13.649], [4.91, 1.328, 13.684], [3.103, 10.105, 13.754], [2.061, 4.214, 13.661], [6.29, 9.092, 14.63], [4.457, 3.249, 13.901], [5.403, 11.538, 13.158], [4.452, 5.88, 13.338], [7.019, 10.136, 13.03], [6.02, 4.323, 13.136], [2.438, 6.218, 13.155], [1.744, 0.35, 13.204], [3.957, 9.17, 12.176], [3.108, 3.244, 12.229], [6.688, 5.955, 11.816], [5.946, 0.108, 11.848], [5.739, 9.775, 11.31], [4.868, 3.906, 11.328], [3.071, 7.473, 11.443], [2.253, 1.579, 11.425], [6.97, 7.996, 11.12], [6.132, 2.115, 11.143], [4.641, 6.033, 11.16], [3.857, 0.131, 11.108], [2.559, 10.781, 10.27], [1.684, 4.911, 10.244], [5.33, 7.573, 9.768], [4.484, 1.687, 9.768], [4.315, 11.439, 9.424], [3.47, 5.553, 9.424], [1.648, 9.128, 9.424], [0.802, 3.241, 9.424], [3.246, 7.691, 9.216], [2.4, 1.805, 9.216], [5.51, 9.653, 9.216], [4.664, 3.767, 9.216], [6.214, 6.555, 8.24], [5.368, 0.669, 8.24], [3.938, 9.183, 7.776], [3.093, 3.297, 7.776], [2.055, 7.197, 7.514], [1.209, 1.311, 7.514], [6.17, 10.76, 7.514], [5.324, 4.874, 7.514], [1.837, 9.338, 7.27], [0.992, 3.452, 7.27], [4.081, 11.279, 7.268], [3.236, 5.393, 7.268], [4.863, 8.114, 6.273], [4.017, 2.227, 6.273], [2.45, 10.895, 5.946], [1.604, 5.009, 5.946], [6.622, 8.833, 5.5], [5.776, 2.947, 5.5], [3.898, 6.472, 5.503], [3.052, 0.586, 5.503], [1.782, 7.023, 5.502], [0.936, 1.137, 5.502], [6.379, 11.007, 5.502], [5.533, 5.121, 5.502], [9.673, 6.016, 15.699], [7.972, 3.536, 15.548], [6.432, 1.131, 15.871], [9.424, 10.545, 15.777], [7.985, 8.148, 15.691], [6.63, 5.814, 15.891], [10.949, 3.469, 15.804], [9.291, 1.075, 15.958], [6.487, 10.638, 15.979], [10.97, 8.26, 16.048], [10.976, 5.847, 18.082], [9.44, 3.515, 18.047], [7.893, 1.153, 18.142], [11.009, 10.571, 18.15], [9.473, 8.225, 18.158], [8.038, 5.838, 18.07], [6.502, 3.51, 18.102], [4.927, 1.196, 18.137], [8.047, 10.578, 18.108], [6.568, 8.193, 18.125], [9.472, 5.866, 20.364], [7.945, 3.511, 20.364], [6.417, 1.157, 20.364], [9.554, 10.574, 20.364], [8.027, 8.22, 20.364], [6.499, 5.866, 20.364], [10.918, 3.511, 20.364], [9.391, 1.157, 20.364], [6.581, 10.574, 20.364], [11.0, 8.22, 20.364], [10.959, 5.866, 22.6], [9.432, 3.511, 22.6], [7.904, 1.157, 22.6], [11.041, 10.574, 22.6], [9.513, 8.22, 22.6], [7.986, 5.866, 22.6], [6.458, 3.511, 22.6], [4.931, 1.157, 22.6], [8.068, 10.574, 22.6], [6.54, 8.22, 22.6]]}, "structure_relaxed_by_DFT": {"cell_angstrom": [[5.946, 0.0, 0.0], [1.691, 11.772, 0.0], [0.0, 0.0, 28.1]], "elements": ["Ta", "Ta", "N", "N", "N", "N", "N", "N", "Ta", "Ta", "Ta", "Ta", "Ta", "Ta", "N", "N", "N", "N", "N", "N", "Ta", "Ta", "Ta", "Ta", "Ta", "Ta", "N", "N", "N", "N", "N", "N", "Ta", "Ta", "Ta", "Ta", "Ta", "Ta", "N", "N", "N", "N", "N", "N", "Ta", "Ta", "Ta", "Ta", "Ta", "Ta", "N", "N", "N", "N", "N", "N", "Ta", "Ta", "Ta", "Ta", "W", "W", "W", "W", "W", "W", "W", "W", "W", "W", "W", "W", "W", "W", "W", "W", "W", "W", "W", "W", "W", "W", "W", "W", "W", "W", "W", "W", "W", "W", "W", "W", "W", "W", "W", "W", "W", "W", "W", "W"], "positions_angstrom": [[5.823, 7.327, 13.645], [4.906, 1.335, 13.678], [3.079, 10.161, 13.66], [2.09, 4.221, 13.653], [6.278, 9.082, 14.656], [4.49, 3.304, 13.84], [5.414, 11.516, 13.168], [4.46, 5.869, 13.279], [7.001, 10.118, 13.047], [6.06, 4.303, 13.112], [2.447, 6.214, 13.183], [1.756, 0.357, 13.215], [3.96, 9.161, 12.14], [3.122, 3.235, 12.219], [6.728, 5.957, 11.804], [5.959, 0.1, 11.843], [5.735, 9.788, 11.301], [4.866, 3.906, 11.312], [3.07, 7.474, 11.41], [2.245, 1.578, 11.397], [6.955, 7.992, 11.114], [6.129, 2.111, 11.127], [4.657, 6.031, 11.148], [3.86, 0.136, 11.108], [2.546, 10.795, 10.249], [1.683, 4.909, 10.23], [5.33, 7.573, 9.768], [4.484, 1.687, 9.768], [4.315, 11.439, 9.424], [3.47, 5.553, 9.424], [1.648, 9.128, 9.424], [0.802, 3.241, 9.424], [3.246, 7.691, 9.216], [2.4, 1.805, 9.216], [5.51, 9.653, 9.216], [4.664, 3.767, 9.216], [6.214, 6.555, 8.24], [5.368, 0.669, 8.24], [3.938, 9.183, 7.776], [3.093, 3.297, 7.776], [2.055, 7.197, 7.514], [1.209, 1.311, 7.514], [6.17, 10.76, 7.514], [5.324, 4.874, 7.514], [1.837, 9.338, 7.27], [0.992, 3.452, 7.27], [4.081, 11.279, 7.268], [3.236, 5.393, 7.268], [4.863, 8.114, 6.273], [4.017, 2.227, 6.273], [2.45, 10.895, 5.946], [1.604, 5.009, 5.946], [6.622, 8.833, 5.5], [5.776, 2.947, 5.5], [3.898, 6.472, 5.503], [3.052, 0.586, 5.503], [1.782, 7.023, 5.502], [0.936, 1.137, 5.502], [6.379, 11.007, 5.502], [5.533, 5.121, 5.502], [9.553, 5.91, 15.771], [7.894, 3.528, 15.616], [6.358, 1.12, 15.85], [9.369, 10.514, 15.792], [7.906, 8.106, 15.743], [6.515, 5.781, 15.899], [10.869, 3.423, 15.783], [9.217, 1.09, 15.91], [6.429, 10.646, 15.96], [10.856, 8.25, 16.0], [10.895, 5.825, 18.056], [9.358, 3.486, 18.035], [7.815, 1.137, 18.096], [10.932, 10.566, 18.112], [9.4, 8.188, 18.126], [7.941, 5.824, 18.044], [6.412, 3.479, 18.083], [4.845, 1.176, 18.1], [7.969, 10.551, 18.074], [6.47, 8.198, 18.085], [9.393, 5.848, 20.331], [7.866, 3.493, 20.331], [6.338, 1.139, 20.331], [9.475, 10.556, 20.331], [7.947, 8.202, 20.331], [6.42, 5.848, 20.331], [10.839, 3.493, 20.331], [9.311, 1.139, 20.331], [6.502, 10.556, 20.331], [10.92, 8.202, 20.331], [10.88, 5.848, 22.566], [9.352, 3.493, 22.566], [7.825, 1.139, 22.566], [10.962, 10.556, 22.566], [9.434, 8.202, 22.566], [7.906, 5.848, 22.566], [6.379, 3.493, 22.566], [4.851, 1.139, 22.566], [7.988, 10.556, 22.566], [6.461, 8.202, 22.566]]}, "notes_on_the_results": {"warnings": ["The ceramic's top, from which the height is taken, is at its highest N, and 0.34 Å above the bare face's. Of the atoms in its outer 1 Å, 1 of 4 N has risen by 0.34 Å and 1 of 4 N has sunk by 0.48 Å. The rest have kept their heights within 0.1 Å."]}, "run_times": ["search of a film's placings with PET-MAD (100 atoms): 61 s on 16 vCPUs (Intel Xeon).", "r²SCAN+rVV10 relaxation of a slab, 5 runs (40 to 100 atoms): 63 to 371 s each on 16 vCPUs (AMD EPYC, Intel Xeon)."]}